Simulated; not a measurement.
{"formula": "SiP2Se6", "space_group": "R3", "property": "band gap under pressure", "method": {"name": "r²SCAN+rVV10, from cells of slightly less and more volume with the shape and atoms relaxed, at 0 K", "program": "dft", "known_error": "In our tests of r²SCAN on nine mostly stiff crystals without moments, the gap's dE/d ln V was on average 1.0 eV from the measured one and its dE/dP 7 meV per GPa, though a soft crystal's error per GPa can be many times that."}, "notes": ["Its molecules, chains or layers are only weakly bound to one another, so the modulus, and any slope per GPa, is rough.", "The remaining notes are on the crystal's structure and ground state.", "The gap in r²SCAN+rVV10 is typically 20 to 30% too narrow, by our tests."], "caution": "Some of these results are doubtful; see the notes after them.", "structure": {"cell": {"a": 6.192, "c": 19.781}, "sites": [["Si", "3a", 0, 0, 0], ["P", "3a", 0, 0, 0.2768], ["P", "3a", 0, 0, 0.3874], ["Se", "9b", 0.0062, 0.3055, 0.0821], ["Se", "9b", 0.0055, 0.703, 0.9169]], "relaxed_in": "r²SCAN+rVV10", "starting_structure": "a calculated one from the Alexandria database"}, "values": {"gap_slope_with_pressure_meV_per_GPa": 9.7, "gap_slope_with_log_volume_eV": -0.21, "least_direct_gap_slope_with_log_volume_eV": 0.17, "hydrostatic_bulk_modulus_GPa": 21.7}, "ground_state": {"method": "r²SCAN+rVV10", "program": "dft", "energy_above_hull_meV_per_atom": 12, "band_gap_eV": 1.29, "magnetic_order": "none"}, "notes_on_the_results": {"notes": ["With 2% less and more volume (steps of 0.02 in ln V), and the shape and atoms relaxed, the pressure changes by +0.46 and −0.41 GPa, which is a bulk modulus of 21.7 GPa. Each 1% of volume changes a by 0.18% and c by 0.64%.", "The r²SCAN+rVV10 gap changes by +5 meV when squeezed and by −4 meV when stretched, so dE/d ln V is −0.21 eV and dE/dP is 9.7 meV per GPa.", "The least direct gap changes by −4 meV when squeezed and by +3 meV when stretched, so its dE/d ln V is 0.17 eV and its dE/dP is −7.9 meV per GPa.", "A slope of under 1 eV in the volume is within the method's error, so even its sign is unsure."]}, "run_times": {"this_property": ["r²SCAN+rVV10 relaxation in a fixed cell, 5 runs (9 atoms, 196 k-points): from 8 s (1 step) to 23 s (7 steps) on 16 vCPUs (AMD EPYC), summing to 71 s.", "r²SCAN+rVV10 single point with band energies, 3 runs (9 atoms, 50 k-points, bands at 40 k-points): 12 to 14 s each on 4 vCPUs (AMD EPYC), summing to 40 s.", "Together these used 22 vCPU-minutes."]}}